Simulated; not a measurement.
{"formula": "Sc6Sn2O", "space_group": "Fm-3m", "property": "surface energy and work function", "of": {"face": "(1 1 0)", "terminations": ["4 Sc, with Sc2Sn2O at 1.58 Å beneath it as cut", "Sc2Sn2O, with 4 Sc at 1.58 Å beneath it as cut"]}, "method": {"name": "r²SCAN on a slab", "program": "dft", "known_error": "In our r²SCAN tests on four faces of Fe and Ni, work functions were 0.25 to 1.0 eV too low, and Fe's mean surface energy matched measurement; other magnets' are untested."}, "notes": ["The slab was started in the crystal's magnetic order, and no other was tried at the face.", "The surface stress is rough: in our test on one face of a metal, it went from 0.8 to 1.9 N/m with the mesh and the thickness.", "The moments are sizes, for each element's outermost atoms, however deep those lie. Each is within a sphere whose radius is about 0.4 of its atom's shortest bond, so a change in that bond at the face changes the value by that alone.", "The cut breaks 21.2 Sc–Sc (3.15 to 3.18 Å), 21.2 Sc–Sn (3.17 Å) and 3.5 Sc–O (2.25 Å) bonds per nm², for the two new faces together.", "The slab's two sides differ, so its energy and stress are their means, and any pair of numbers is in the order of the terminations.", "The slab is bare and stoichiometric. A learned potential (PET-OMat) chose its cut and starting positions, from which r²SCAN relaxed it, with its middle held. A reconstruction may have been missed, and no other thickness was tried.", "The values leave out spin–orbit coupling.", "The remaining notes are on the crystal's structure and ground state.", "r²SCAN can give a metal moments that are too large, or that the real one lacks, and can choose the wrong order."], "caution": "The crystal's structure or ground state is in some doubt; see the notes after the results.", "structure": {"cell": {"a": 8.956}, "sites": [["Sc", "24e", 0.2514, 0, 0], ["Sn", "8c", 0.25, 0.25, 0.25], ["O", "4a", 0, 0, 0]], "relaxed_in": "r²SCAN", "starting_structure": "a calculated one from the Alexandria database", "slab": {"atoms": 36, "thickness_A": 12.7, "surface_cell": {"a": 6.33, "b": 8.96, "gamma": 90.0}}}, "values": {"mean_surface_energy_J_per_m2": 1.27, "work_function_eV": [3.14, 3.42], "mean_tensile_surface_stress_averaged_over_directions_N_per_m": 1.2, "outer_atoms_move_out_from_slab_middle_A": [{"Sc": -0.02}, {"Sc": 0.06, "Sn": -0.12, "O": -0.23}], "moment_within_spheres_of_topmost_atoms_μB": [{"Sc": {"least": 0.16, "greatest": 0.56}}, {"Sc": 0.25}], "their_moment_within_spheres_in_the_crystal_μB": [{"Sc": 0.34}, {"Sc": 0.34}]}, "ground_state": {"method": "r²SCAN", "program": "dft", "energy_above_hull_meV_per_atom": 47, "magnetic_order": "ferromagnetic"}, "notes_on_the_results": {"notes": ["Another cut of this face gives 1.16 J/m².", "The remaining notes are on the crystal's structure and ground state.", "Another structure of this formula, one from Alexandria in space group P-3m1, lies 41 meV per atom below the crystal."]}, "run_times": {"this_property": ["The learned potential PET-OMat, first guess at the structure, which DFT may not use (9 atoms): 15 s on 4 vCPUs (Intel Xeon).", "The learned potential PET-OMat, screening and relaxations of candidate slabs, 3 runs (at most 96 atoms): from 35 s (1 face) to 1.7 min (7 faces) on 16 vCPUs (AMD EPYC), summing to 3.0 min.", "r²SCAN relaxation in a fixed cell, 5 runs (spin-polarised, cell with vacuum): from 65 s (36 atoms, 24 k-points, 6 steps) to 5.2 min (36 atoms, 30 k-points, 5 steps) on 16 vCPUs, summing to 12 min.", "r²SCAN single point, 8 runs (spin-polarised): from 42 s (27 atoms, 81 k-points, cell with vacuum) to 4.3 min (18 atoms, 585 k-points) on 16 vCPUs, summing to 18 min.", "r²SCAN single point (9 atoms, 1,053 k-points, spin-polarised): 2.1 min on 4 vCPUs (Intel Xeon).", "Together these used 8.9 vCPU-hours.", "These runs were for 5 cuts of its faces together."]}}